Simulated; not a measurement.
{"formula": "Ba2GaGe3", "space_group": "Fmmm", "property": "relaxed structure and formation energy", "method": {"name": "r²SCAN", "program": "dft", "known_error": "On alloys and other crystals with few anions or none in our tests, it missed measured formation enthalpies by 0.05 eV per atom and volumes by 1.5% on average. Its competing phases and elements may have used any of our builds. Put on one zero, their energies agreed within 0.13 meV per atom in nine of ten, but about one magnetic run in fifty ended in another state."}, "notes": ["A learned potential took the relaxation's first steps, and DFT finished it. No distortion of lower symmetry was looked for, except any that an order of spins or orbitals brings, so the crystal may be unstable against one.", "The hull is built from a list of measured and predicted phases of these elements, in the same method. Most of those were relaxed by a learned potential and then loosely by DFT, which in a few left the potential's cell as it was.", "The states at the Fermi level are averaged over about 0.1 eV.", "A label such as Ba1 counts that element's sites, in the structure's order.", "The formation energy is relative to bcc Ba, α-Ga and diamond Ge.", "Our list of phases has no other structure of this formula, so none was compared."], "values": {"formation_energy_eV_per_atom": -0.577, "energy_above_hull_meV_per_atom": 62, "cohesive_energy_eV_per_atom": 3.67, "band_gap_eV": 0.0, "states_at_fermi_level_per_eV_per_atom": 0.53, "unenhanced_sommerfeld_coefficient_mJ_per_K2_per_mol_of_atoms": 1.24, "density_g_per_cm3": 5.58, "volume_Å3_per_atom": 27.9, "magnetic_order": "none", "dimensions_of_bonding": 3, "is_polar": false, "nearest_neighbours_Å": {"Ga–Ge": 2.48, "Ba–Ge": 3.52}, "neighbours": {"Ba1": "8 Ge (4 at 3.54 and 4 at 3.56 Å), 4 Ga at 3.58 Å and 6 Ba (4 at 4.38 and 2 at 4.42 Å)", "Ba2": "10 Ge (2 at 3.52, 4 at 3.56 and 4 at 3.60 Å), 2 Ga at 3.59 Å and 6 Ba (4 at 4.38 and 2 at 4.42 Å)", "Ga": "3 Ge (2 at 2.48 and 1 at 2.51 Å) and 6 Ba (4 at 3.58 and 2 at 3.59 Å)", "Ge1": "1 Ga at 2.51 Å, 2 Ge at 2.59 Å and 6 Ba (2 at 3.52 and 4 at 3.56 Å)", "Ge2": "1 Ga at 2.48 Å, 2 Ge at 2.54 and 2.59 Å and 6 Ba (2 at 3.54, 2 at 3.56 and 2 at 3.60 Å)"}, "lowest_mixture_of_other_formulas": [{"formula": "BaGe2", "space_group": "Pnma", "share_of_atoms": 0.5, "formation_energy_eV_per_atom": -0.631, "structure_is_from": "the Materials Project"}, {"formula": "BaGaGe", "space_group": "P6_3/mmc", "share_of_atoms": 0.5, "formation_energy_eV_per_atom": -0.647, "structure_is_from": "the Materials Project"}], "energy_above_that_mixture_meV_per_atom": 62}, "structure": {"cell": {"a": 8.844, "b": 10.026, "c": 15.101}, "sites": [["Ba", "8f", 0.25, 0.25, 0.25], ["Ba", "8h", 0, 0.2426, 0], ["Ga", "8i", 0, 0, 0.3346], ["Ge", "8i", 0, 0, 0.1682], ["Ge", "16n", 0.2442, 0, 0.4158]], "relaxed_in": "r²SCAN", "before_relaxation": {"source": "a calculated one from the Alexandria database", "space_group": "Fmmm", "cell": {"a": 9.024, "b": 9.948, "c": 15.338}, "sites": [["Ba", "8f", 0.25, 0.25, 0.25], ["Ba", "8h", 0, 0.2418, 0], ["Ga", "8i", 0, 0, 0.3346], ["Ge", "8i", 0, 0, 0.168], ["Ge", "16n", 0.2443, 0, 0.416]]}}, "notes_on_the_results": {"notes": ["No moments survive from a start with parallel spins."]}, "run_times": {"relaxation_and_ground_state": ["The learned potential PET-MAD, first guess at the structure, which DFT may not use (12 atoms): 13 s on 4 vCPUs (AMD EPYC).", "r²SCAN single point, 3 runs (12 atoms): from 17 s (32 k-points, spin-polarised) to 40 s (96 k-points, spin-polarised, light settings) on 4 vCPUs, summing to 79 s.", "r²SCAN single point (12 atoms, 288 k-points): 11 s on 16 vCPUs (AMD EPYC).", "r²SCAN relaxation (12 atoms, 128 k-points, 5 steps): 12 s on 16 vCPUs (AMD EPYC).", "r²SCAN single point with band energies (12 atoms, 147 k-points, bands at 137 k-points): 19 s on 16 vCPUs (AMD EPYC).", "Together these used 17 vCPU-minutes."]}}